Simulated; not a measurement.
{"formula": "BaAg2SiTe2S2", "space_group": "C2", "property": "relaxed structure and formation energy", "method": {"name": "r²SCAN+rVV10", "program": "dft"}, "notes": ["DFT took every step of the relaxation. No distortion of lower symmetry was looked for, except any that an order of spins or orbitals brings, so the crystal may be unstable against one.", "The values with spin–orbit coupling rest on a further run, with no atom moved. All the others leave it out.", "The hull is built from a list of measured and predicted phases of these elements, in the same method. Most of those were relaxed by a learned potential and then loosely by DFT, which in a few left the potential's cell as it was.", "In our tests the cohesive energies of 22 transition metals missed by 0.4 eV per atom on average, and a compound carries its elements' errors in proportion.", "The formation energy is relative to fcc Ag, bcc Ba, diamond Si, trigonal Te and orthorhombic S₈.", "Our list of phases has no other structure of this formula, so none was compared.", "r²SCAN+rVV10 puts Cu's and Ag's filled d levels too high, so such a compound's gap is typically 0.6 to 1.1 eV too narrow, and can close."], "structure": {"cell": {"a": 10.707, "b": 7.054, "c": 7.088, "beta": 126.57}, "sites": [["Ag", "4c", 0.1909, 0, 0.6704], ["Ba", "2a", 0, 0.0777, 0], ["Si", "2b", 0, 0.4816, 0.5], ["Te", "4c", 0.1336, 0.6969, 0.8514], ["S", "4c", 0.1617, 0.318, 0.4877]], "relaxed_in": "r²SCAN+rVV10", "before_relaxation": {"source": "a calculated one from the Open Quantum Materials Database", "space_group": "C2", "cell": {"a": 11.195, "b": 7.082, "c": 7.313, "beta": 127.53}, "sites": [["Ag", "4c", 0.1858, 0, 0.6738], ["Ba", "2a", 0, 0.0327, 0], ["Si", "2b", 0, 0.4597, 0.5], ["Te", "4c", 0.1483, 0.6808, 0.8457], ["S", "4c", 0.1494, 0.3013, 0.4685]]}}, "values": {"formation_energy_eV_per_atom": -0.809, "energy_above_hull_meV_per_atom": 85, "cohesive_energy_eV_per_atom": 3.88, "band_gap_eV": 0.85, "gap_is_direct": true, "least_direct_gap_eV": 0.85, "density_g_per_cm3": 5.41, "volume_Å3_per_atom": 26.87, "magnetic_order": "none", "formation_energy_with_spin_orbit_eV_per_atom": -0.804, "band_gap_with_spin_orbit_eV": 0.85, "least_direct_gap_with_spin_orbit_eV": 0.85, "dimensions_of_bonding": 3, "is_polar": true, "nearest_neighbours_Å": {"Si–S": 2.13, "Ag–S": 2.51, "Si–Te": 2.51, "Ba–S": 3.27}, "neighbours": {"Ag": "2 S at 2.51 and 2.74 Å and 2 Te at 2.74 and 3.06 Å [AgS₂Te₂, with angles of 88 to 160°]", "Ba": "4 S (2 at 3.27 and 2 at 3.74 Å) and 4 Te (2 at 3.49 and 2 at 3.50 Å)", "Si": "2 S at 2.13 Å (114° apart) and 2 Te at 2.51 Å [SiS₂Te₂ tetrahedron, angles 106 to 114°]", "Te": "1 Si at 2.51 Å, 2 Ag at 2.74 and 3.06 Å and 2 Ba at 3.49 and 3.50 Å", "S": "1 Si at 2.13 Å, 2 Ag at 2.51 and 2.74 Å and 2 Ba at 3.27 and 3.74 Å"}, "shortest_distances_of_other_pairs_Å": {"Ag–Ag": 3.28, "Ag–Si": 3.77, "Ag–Ba": 3.94}, "lowest_mixture_of_other_formulas": [{"formula": "Ba2SiTe2S2", "space_group": "P2_1/m", "share_of_atoms": 0.328, "formation_energy_eV_per_atom": -1.634, "structure_is_from": "OQMD"}, {"formula": "BaSi2S5", "space_group": "Fd-3m", "share_of_atoms": 0.25, "formation_energy_eV_per_atom": -1.289, "structure_is_by_analogy": true}, {"formula": "Ag8SiTe6", "space_group": "Pmn2_1", "share_of_atoms": 0.234, "formation_energy_eV_per_atom": -0.085, "structure_is_from": "Alexandria"}, {"formula": "Ag2Te", "space_group": "P2_1/c", "share_of_atoms": 0.188, "formation_energy_eV_per_atom": -0.081, "structure_is_from": "the Materials Project"}], "energy_above_that_mixture_meV_per_atom": 85}, "notes_on_the_results": {"notes": ["Through its 2 Te and 2 S, Ag shares edges with 4 Ba, and corners with 4 Ag (Ag–S/Te–Ag 135°) and 4 Si. Through its 4 Te and 4 S, Ba shares edges with 8 Ag and 2 Si, and corners with 8 Ba and 4 Si. Through its 2 Te and 2 S, Si shares edges with 2 Ba, and corners with 8 Ag and 4 Ba.", "No moments survive from a start with parallel spins.", "The band gap is direct, at the zone-boundary point k = (1, 0, 0). Here k is in the reciprocal axes of the conventional cell."], "on_the_method": {"known_error": "On compounds with a large volume per atom in our tests, it missed measured formation enthalpies by 0.06 eV per atom and volumes by 1.7% on average. Its competing phases and elements may have used any of our builds. Put on one zero, their energies agreed within 0.13 meV per atom in nine of ten, but about one magnetic run in fifty ended in another state."}}, "run_times": {"relaxation_and_ground_state": ["The learned potential PET-MAD, first guess at the structure, which DFT may not use (8 atoms): 15 s on 4 vCPUs (Intel Xeon).", "r²SCAN+rVV10 single point, 7 runs (8 atoms): from 11 s (60 k-points) to 19 s (192 k-points) on 4 vCPUs (AMD EPYC), summing to 1.8 min.", "r²SCAN+rVV10 relaxation, 2 runs (8 atoms, 48 k-points): 17 s (7 steps) and 22 s (8 steps) on 4 vCPUs (AMD EPYC).", "r²SCAN+rVV10 relaxation (8 atoms, 96 k-points, 7 steps): 15 s on 16 vCPUs (AMD EPYC).", "r²SCAN+rVV10 single point with band energies (8 atoms, 5×5×5 k-mesh, bands at 185 k-points): 12 s on 16 vCPUs (Intel Xeon).", "r²SCAN+rVV10 single point with band energies (8 atoms, 5×5×5 k-mesh, bands at 5 k-points): 12 s on 4 vCPUs (AMD EPYC).", "r²SCAN+rVV10+SOC single point with band energies (8 atoms, 60 k-points, bands at 11 k-points): 23 s on 16 vCPUs (Intel Xeon).", "Together these used 25 vCPU-minutes."]}}